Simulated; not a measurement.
{"material": "amorphous SiO₂/largely crystalline HfO₂ with an oxide layer of 75% Rb and 25% Ga", "family": "dipole layers between amorphous silica and largely crystalline hafnia", "design": {"dopant": "Ga", "codopant": "Rb", "share": 75}, "added_cations_1e14_per_cm2": {"Ga": 1.81, "Rb": 5.44}, "method": "Learned potentials made this structure. NEP89 quenched the two films, and PET-MAD relaxed them, and then, with every mass set to 25 u, melted the middle of the stack at 5000 K, held it at 3200 K for 4.5 ps, cooled it to 1400 K in 9 ps and then to 100 K, and relaxed it. r²SCAN at 500 eV (PAW, Γ point, dipole correction) then relaxed it for up to 12 steps, towards 0.12 eV/Å. Atoms tagged 0 stayed where the potentials put them, and those tagged 2 moved as one body. The undoped stacks' and crystalline oxides' values were calculated beforehand in the DFT code, with the same PAW files. A threshold shift is the vacuum step of a blank, which is the same stack with a layer of HfO₂, less this stack's.", "check_against_measurements": "This method missed its check: for six elements, differences between mean shifts were 0.32 V off, where 0.25 was allowed and predicting no change gives 0.44. That supports a large change's direction, and not its size. The other quantities are unchecked. No measured shift was compared for Ga. No measured shift was compared for Rb.", "limits": "There is no silicon channel, gate metal or fixed charge, and the layer was put at the interface by hand. The potentials have no explicit long-range electrostatics. PET-MAD's energies favour large dipoles more than r²SCAN's do, so it probably exaggerates differences between layers. The slab's free faces can set its gap. The melt's height is fixed by an assumed volume for each oxide, which the added thickness mostly repeats.", "note": "This is one small glass. Its step scatters from glass to glass by 0.6 to 1.2 V, depending on the layer, so only the mean of many is a prediction. A state's shares are as the DFT code divides it among the atoms, and another division would give other shares.", "zero_of_the_shifts": "The blank only adds HfO₂ to HfO₂, which should shift nothing, yet its vacuum step lies 0.26 ± 0.05 V from that of the stack with no layer, for an unknown cause. So the zero of these shifts is unsure by about that much, and those from the blank were mostly more negative than the measured ones.", "threshold_shift_of_all_cells_V": {"mean": -1.394, "standard_error": 0.114, "cells": 125, "mean_from_the_stack_with_no_layer": -1.127}, "r2SCAN": {"vacuum_step_hafnia_less_silica_eV": -1.339, "slab_gap_eV": 3.141, "highest_filled_state_shares": {"Si": 0.05, "O": 0.94, "Hf": 0.0, "Rb": 0.01, "Ga": 0.0}, "lowest_empty_state_shares": {"Si": 0.01, "O": 0.51, "Hf": 0.22, "Rb": 0.23, "Ga": 0.03}, "threshold_shift_V": -0.514, "largest_force_left_eV_per_angstrom": 0.191, "dopants": {"Ga": {"effective_coordination_number": 4.25, "oxygen_bond_angstrom": 1.879, "share_of_its_oxygens_on_Si": 0.38, "share_of_its_oxygens_on_Hf": 0.5}, "Rb": {"effective_coordination_number": 4.95, "oxygen_bond_angstrom": 2.908, "share_of_its_oxygens_on_Si": 0.62, "share_of_its_oxygens_on_Hf": 0.35}}, "Si_O_Si_bridges": 45, "oxygens_on_one_Si": 6, "O_O_bonds": 0}, "structure_from_the_learned_potentials": {"cell_angstrom": [10.5, 10.5, 29.0], "elements": "Si Si Si O O O O O Si O O O O O O O O O Si O Si O O O Si O O O O O Si O Si O O Si Si O Si Si Si O O O Si O O O Si O O Si O Si Si O O O O O O O O Si O O O Si Si O Si Si Hf O O Hf Hf O Hf O O O O O O Hf O Hf O Hf Hf O O Hf Hf O O O O Hf O O Hf O O O O Hf Hf Hf O Hf O O O O O Hf O O O O O Hf O Hf Hf O Hf O O O Hf O Hf O O O O O Hf O O O Rb O Rb Ga O O O Ga Rb Rb Rb O Rb O", "tags": "10100011001001011011010010101011010110001111011001101101000110010101100012212221222112122222121212221112112111221111212111212122111122222121112111111111111111", "positions_angstrom": [[4.763, 8.092, 11.184], [5.356, 6.507, 5.765], [5.512, 1.639, 9.106], [4.18, 5.397, 5.604], [1.628, 4.806, 5.532], [1.114, 8.47, 7.699], [4.767, 2.637, 10.156], [4.76, 4.037, 12.377], [8.049, 5.33, 5.977], [6.78, 2.412, 8.43], [0.458, 1.762, 12.553], [6.089, 2.103, 5.913], [2.906, 4.525, 7.828], [2.985, 2.083, 12.105], [0.042, 10.028, 5.9], [1.231, 3.528, 14.312], [5.116, 6.713, 12.013], [6.75, 5.894, 5.172], [2.833, 5.614, 9.044], [7.655, 10.428, 12.371], [1.043, 8.726, 6.107], [5.441, 8.001, 9.716], [2.514, 9.02, 5.548], [9.442, 9.755, 8.233], [0.306, 1.9, 9.356], [4.476, 9.098, 7.451], [3.16, 8.184, 11.031], [7.927, 3.803, 6.485], [1.956, 10.142, 12.317], [8.487, 1.21, 6.682], [0.416, 4.596, 10.147], [1.011, 3.385, 9.314], [0.017, 8.71, 8.857], [0.48, 4.346, 11.73], [3.513, 2.834, 5.891], [1.71, 1.142, 11.738], [0.303, 3.329, 13.016], [0.571, 7.324, 5.446], [4.574, 1.642, 6.264], [4.758, 7.742, 8.285], [4.477, 2.546, 11.752], [1.491, 1.053, 10.163], [5.298, 9.362, 11.993], [5.541, 1.495, 12.381], [0.358, 5.767, 5.885], [9.409, 1.922, 10.025], [0.734, 8.973, 10.277], [5.62, 6.753, 7.348], [9.351, 6.058, 8.411], [1.396, 5.843, 9.774], [9.369, 5.002, 9.665], [4.083, 9.208, 5.87], [3.791, 5.232, 10.313], [1.904, 6.822, 13.78], [9.804, 0.37, 7.104], [9.554, 7.449, 9.172], [4.896, 7.964, 5.146], [0.142, 5.61, 7.506], [4.504, 1.344, 7.869], [9.32, 3.695, 13.558], [2.834, 5.746, 12.883], [0.369, 1.413, 7.809], [4.37, 0.25, 5.446], [4.059, 5.444, 11.9], [9.456, 5.36, 5.15], [1.091, 7.71, 12.601], [3.315, 7.041, 8.451], [1.72, 8.735, 11.521], [6.29, 0.161, 11.672], [8.207, 6.273, 7.297], [3.06, 4.377, 6.205], [7.349, 2.369, 6.894], [6.125, 7.553, 18.336], [9.901, 5.263, 23.798], [6.405, 8.07, 23.853], [8.262, 10.37, 19.58], [1.155, 9.221, 23.422], [9.903, 0.013, 23.799], [8.152, 3.97, 23.427], [4.511, 8.842, 18.039], [1.153, 7.751, 22.032], [1.152, 5.227, 21.84], [2.902, 5.263, 23.794], [9.764, 3.917, 19.523], [6.414, 1.121, 20.165], [2.903, 1.388, 22.324], [4.423, 6.345, 18.267], [8.155, 9.22, 23.427], [6.4, 2.82, 23.854], [6.402, 1.384, 22.329], [1.152, 3.971, 23.422], [8.151, 2.5, 22.04], [6.384, 3.815, 20.106], [2.904, 6.637, 22.324], [8.081, 5.081, 19.717], [4.661, 10.476, 21.841], [4.684, 1.161, 18.228], [2.904, 8.073, 23.849], [4.658, 5.228, 21.842], [4.653, 3.971, 23.424], [2.905, 3.849, 20.117], [2.845, 6.38, 20.214], [1.16, 10.305, 19.714], [8.154, 7.75, 22.038], [4.582, 3.626, 18.161], [7.393, 4.194, 17.841], [8.152, 5.224, 21.844], [2.826, 7.688, 18.63], [9.952, 7.796, 18.623], [2.949, 2.432, 18.673], [4.656, 7.752, 22.036], [9.901, 1.385, 22.326], [1.289, 1.147, 18.109], [9.971, 9.099, 20.117], [0.779, 6.074, 14.628], [8.14, 1.5, 18.213], [8.152, 10.475, 21.844], [6.34, 2.494, 18.605], [6.402, 5.261, 23.801], [9.982, 1.132, 20.072], [1.408, 3.668, 18.136], [1.181, 8.92, 18.123], [1.151, 10.476, 21.84], [10.119, 2.446, 18.155], [9.906, 8.073, 23.85], [4.729, 10.225, 19.67], [4.657, 9.221, 23.424], [1.151, 2.5, 22.033], [1.12, 5.014, 19.69], [9.835, 3.123, 16.391], [6.503, 9.165, 19.615], [9.896, 6.355, 20.204], [6.404, 6.635, 22.328], [4.654, 2.502, 22.034], [9.902, 6.636, 22.325], [6.404, 0.011, 23.803], [2.904, 0.014, 23.792], [8.885, 5.738, 15.442], [2.901, 2.823, 23.848], [2.929, 9.125, 20.017], [4.608, 4.98, 19.763], [2.903, 1.12, 20.196], [9.903, 2.823, 23.851], [8.648, 9.204, 17.966], [7.693, 3.337, 11.209], [8.229, 6.592, 18.315], [1.463, 10.004, 15.405], [10.222, 4.506, 15.146], [1.143, 6.435, 18.255], [6.318, 6.376, 20.085], [2.852, 7.737, 14.669], [7.677, 5.631, 16.68], [3.318, 4.839, 15.755], [8.947, 6.762, 12.833], [8.504, 1.248, 14.55], [6.38, 6.907, 16.475], [5.303, 8.746, 14.776], [6.07, 0.43, 10.041]]}, "structure_after_r2SCAN": {"cell_angstrom": [10.5, 10.5, 29.0], "elements": "Si Si Si O O O O O Si O O O O O O O O O Si O Si O O O Si O O O O O Si O Si O O Si Si O Si Si Si O O O Si O O O Si O O Si O Si Si O O O O O O O O Si O O O Si Si O Si Si Hf O O Hf Hf O Hf O O O O O O Hf O Hf O Hf Hf O O Hf Hf O O O O Hf O O Hf O O O O Hf Hf Hf O Hf O O O O O Hf O O O O O Hf O Hf Hf O Hf O O O Hf O Hf O O O O O Hf O O O Rb O Rb Ga O O O Ga Rb Rb Rb O Rb O", "tags": "10100011001001011011010010101011010110001111011001101101000110010101100012212221222112122222121212221112112111221111212111212122111122222121112111111111111111", "positions_angstrom": [[4.692, 8.098, 11.165], [5.356, 6.507, 5.765], [5.504, 1.657, 9.107], [4.18, 5.397, 5.604], [1.628, 4.806, 5.532], [1.114, 8.47, 7.699], [4.756, 2.658, 10.158], [4.651, 4.084, 12.414], [8.049, 5.33, 5.977], [6.78, 2.412, 8.43], [0.501, 1.665, 12.592], [6.089, 2.103, 5.913], [2.906, 4.525, 7.828], [3.019, 2.057, 12.142], [0.042, 10.028, 5.9], [0.989, 3.557, 14.337], [5.004, 6.749, 12.046], [6.75, 5.894, 5.172], [2.803, 5.62, 9.045], [7.561, 10.322, 12.421], [1.043, 8.726, 6.107], [5.437, 7.98, 9.727], [2.514, 9.02, 5.548], [9.442, 9.755, 8.233], [0.33, 1.928, 9.346], [4.476, 9.098, 7.451], [3.095, 8.147, 10.96], [7.927, 3.803, 6.485], [2.028, 10.128, 12.263], [8.487, 1.21, 6.682], [0.405, 4.58, 10.139], [0.985, 3.422, 9.22], [0.017, 8.71, 8.857], [0.555, 4.219, 11.692], [3.513, 2.834, 5.891], [1.748, 1.138, 11.722], [0.211, 3.236, 12.976], [0.571, 7.324, 5.446], [4.574, 1.642, 6.264], [4.758, 7.742, 8.285], [4.476, 2.592, 11.757], [1.558, 1.134, 10.143], [5.164, 9.418, 11.937], [5.572, 1.547, 12.372], [0.358, 5.767, 5.885], [9.458, 1.946, 10.067], [0.712, 9.087, 10.242], [5.62, 6.753, 7.348], [9.351, 6.058, 8.411], [1.362, 5.854, 9.77], [9.361, 5.005, 9.661], [4.083, 9.208, 5.87], [3.712, 5.241, 10.353], [1.576, 6.88, 13.721], [9.804, 0.37, 7.104], [9.561, 7.449, 9.18], [4.896, 7.964, 5.146], [0.142, 5.61, 7.506], [4.504, 1.344, 7.869], [9.162, 3.541, 13.318], [2.699, 5.85, 12.93], [0.369, 1.413, 7.809], [4.37, 0.25, 5.446], [3.923, 5.493, 11.947], [9.456, 5.36, 5.15], [0.931, 7.754, 12.459], [3.315, 7.041, 8.451], [1.69, 8.755, 11.46], [6.244, 0.159, 11.667], [8.207, 6.273, 7.297], [3.06, 4.377, 6.205], [7.349, 2.369, 6.894], [5.878, 8.059, 18.097], [9.484, 5.682, 23.548], [5.987, 8.488, 23.604], [7.756, 10.733, 19.402], [0.738, 9.64, 23.172], [9.486, 0.431, 23.549], [7.735, 4.389, 23.177], [4.183, 9.263, 17.789], [0.736, 8.17, 21.782], [0.734, 5.645, 21.59], [2.485, 5.682, 23.544], [9.358, 4.304, 19.335], [5.981, 1.543, 19.936], [2.486, 1.806, 22.074], [4.082, 6.786, 18.027], [7.738, 9.638, 23.177], [5.983, 3.239, 23.604], [5.985, 1.802, 22.079], [0.735, 4.39, 23.172], [7.733, 2.918, 21.79], [5.975, 4.221, 19.869], [2.487, 7.056, 22.074], [7.668, 5.427, 19.452], [4.244, 10.895, 21.591], [4.255, 1.564, 17.973], [2.487, 8.492, 23.599], [4.241, 5.646, 21.592], [4.236, 4.389, 23.174], [2.502, 4.277, 19.875], [2.445, 6.807, 19.942], [0.722, 10.686, 19.459], [7.736, 8.169, 21.788], [4.164, 4.027, 17.955], [6.946, 4.505, 17.57], [7.735, 5.642, 21.594], [2.449, 8.072, 18.321], [9.525, 8.136, 18.396], [2.524, 2.842, 18.46], [4.238, 8.17, 21.786], [9.484, 1.803, 22.077], [0.866, 1.526, 17.885], [9.502, 9.531, 19.812], [0.335, 6.119, 14.376], [7.7, 1.786, 17.983], [7.735, 10.893, 21.594], [5.914, 2.883, 18.366], [5.985, 5.68, 23.551], [9.547, 1.531, 19.844], [0.961, 4.043, 17.932], [0.704, 9.303, 17.863], [0.734, 10.895, 21.59], [9.692, 2.811, 17.982], [9.489, 8.491, 23.6], [4.273, 10.63, 19.428], [4.24, 9.64, 23.175], [0.734, 2.918, 21.783], [0.716, 5.418, 19.45], [9.361, 3.403, 16.206], [5.999, 9.575, 19.585], [9.49, 6.788, 19.968], [5.987, 7.053, 22.078], [4.236, 2.92, 21.785], [9.485, 7.054, 22.076], [5.986, 0.43, 23.553], [2.487, 0.432, 23.543], [8.222, 5.704, 14.891], [2.484, 3.242, 23.598], [2.495, 9.521, 19.703], [4.219, 5.422, 19.497], [2.478, 1.522, 19.958], [9.486, 3.241, 23.601], [7.84, 9.306, 17.88], [7.642, 3.455, 11.078], [8.032, 6.748, 17.924], [1.116, 10.551, 15.169], [9.743, 4.627, 14.833], [0.745, 6.817, 18.009], [6.008, 6.803, 19.792], [2.366, 7.807, 14.75], [7.277, 5.932, 16.346], [2.973, 5.042, 15.662], [8.532, 7.583, 12.661], [7.722, 1.655, 14.598], [6.087, 7.331, 16.257], [4.724, 9.011, 14.692], [6.065, 0.451, 10.043]]}, "run_times": ["melt and quench of 2 cells with the learned potential PET-MAD, 64 runs (158 atoms): 2,617 to 5,335 s each on 4 vCPUs (AMD EPYC, Intel Xeon).", "r²SCAN relaxation, 125 runs (158 atoms): 124 to 1,173 s each on 16 vCPUs (AMD EPYC, Intel Xeon).", "HSE06 single point, 4 runs (158 atoms): 615 to 832 s each on 16 vCPUs (Intel Xeon)."]}